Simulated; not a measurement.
{"formula": "Ni5PdS8", "space_group": "F-43m", "property": "relaxed structure and formation energy", "method": {"name": "r²SCAN", "program": "dft", "known_error": "On magnetic metals in our tests, it missed measured formation enthalpies by 0.08 eV per atom and volumes by 2% on average. Its competing phases and elements may have used any of our builds. Put on one zero, their energies agreed within 0.13 meV per atom in nine of ten, but about one magnetic run in fifty ended in another state."}, "notes": ["A learned potential took the relaxation's first steps, and DFT finished it. No distortion of lower symmetry was looked for, except any that an order of spins or orbitals brings, so the crystal may be unstable against one.", "The hull is built from a list of measured and predicted phases of these elements, in the same method. Most of those were relaxed by a learned potential and then loosely by DFT, which in a few left the potential's cell as it was.", "In our tests the cohesive energies of 22 transition metals missed by 0.4 eV per atom on average, and a compound carries its elements' errors in proportion.", "The states at the Fermi level are averaged over about 0.1 eV.", "A label such as Ni1 counts that element's sites, in the structure's order.", "Our list of phases has no other structure of this formula, so none was compared.", "Without a U, r²SCAN can turn an insulating sulfide or selenide with moments into a metal, as r²SCAN did GaV₄S₈ in our tests, though most such metals had no gap in HSE06 either."], "caution": "Some of these results are doubtful; see the notes after them.", "values": {"formation_energy_eV_per_atom": -0.444, "energy_above_hull_meV_per_atom": 32, "cohesive_energy_eV_per_atom": 4.09, "band_gap_eV": 0.0, "states_at_fermi_level_per_eV_per_atom": 0.41, "unenhanced_sommerfeld_coefficient_mJ_per_K2_per_mol_of_atoms": 0.97, "density_g_per_cm3": 5.03, "volume_Å3_per_atom": 15.47, "magnetic_order": "ferrimagnetic", "kind_of_order_is_decided_in_this_method": true, "net_moment_μB_per_formula_unit": 0.54, "dimensions_of_bonding": 3, "is_polar": false, "nearest_neighbours_Å": {"Ni–S": 2.21, "Pd–S": 2.29}, "neighbours": {"Ni1": "4 S at 2.21 Å [NiS₄ tetrahedron]", "Ni2": "6 S (3 at 2.26 and 3 at 2.31 Å) [NiS₆ octahedron, angles 83 to 95°]", "Pd": "4 S at 2.29 Å [PdS₄ tetrahedron]", "S1": "3 Ni at 2.26 Å and 1 Pd at 2.29 Å", "S2": "4 Ni (1 at 2.21 and 3 at 2.31 Å)"}, "shortest_distances_of_other_pairs_Å": {"Ni–Ni": 3.37, "Ni–Pd": 3.95}, "lowest_mixture_of_other_formulas": [{"formula": "Ni3S4", "space_group": "Fd-3m", "share_of_atoms": 0.667, "formation_energy_eV_per_atom": -0.484, "structure_is_from": "the Materials Project"}, {"formula": "NiPd3S4", "space_group": "P4_2/m", "share_of_atoms": 0.191, "formation_energy_eV_per_atom": -0.482, "structure_is_from": "our own calculations"}, {"formula": "NiS2", "space_group": "Pa-3", "share_of_atoms": 0.143, "formation_energy_eV_per_atom": -0.429, "structure_is_from": "the Materials Project"}], "energy_above_that_mixture_meV_per_atom": 32}, "structure": {"cell": {"a": 9.534}, "sites": [["Ni", "4a", 0, 0, 0], ["Ni", "16e", 0.6249, 0.6249, 0.6249], ["Pd", "4c", 0.25, 0.25, 0.25], ["S", "16e", 0.3889, 0.3889, 0.3889], ["S", "16e", 0.8665, 0.8665, 0.8665]], "relaxed_in": "r²SCAN", "before_relaxation": {"source": "a calculated one from the Alexandria database", "space_group": "F-43m", "cell": {"a": 9.578}, "sites": [["Ni", "4a", 0, 0, 0], ["Ni", "16e", 0.6253, 0.6253, 0.6253], ["Pd", "4c", 0.25, 0.25, 0.25], ["S", "16e", 0.3894, 0.3894, 0.3894], ["S", "16e", 0.8661, 0.8661, 0.8661]]}}, "notes_on_the_results": {"notes": ["Through its 4 S, Ni1 shares corners with 12 Ni (Ni–S–Ni 122°). Through its 6 S, Ni2 shares edges with 6 Ni, and corners with 3 Ni (Ni–S–Ni 122°) and 3 Pd. Through its 4 S, Pd shares corners with 12 Ni.", "The formation energy is relative to ferromagnetic fcc Ni, fcc Pd (ferromagnetic in r²SCAN, unlike the real metal; the moments lower that metal by about 10 meV per Pd atom) and orthorhombic S₈.", "DFT often gives a metal weak moments that the real one lacks, so this one's may not be real."]}, "run_times": {"relaxation_and_ground_state": ["The learned potential PET-OMat, first guess at the structure, which DFT may not use (14 atoms): 12 s on 4 vCPUs (AMD EPYC).", "r²SCAN single point, 7 runs (14 atoms): from 10 s (6×6×6 k-mesh, light settings) to 36 s (6×6×6 k-mesh, spin-polarised, light settings) on 4 vCPUs (AMD EPYC), summing to 2.6 min.", "r²SCAN single point, 3 runs (spin-polarised, light settings): from 17 s (14 atoms, 6×6×6 k-mesh) to 36 s (28 atoms, 108 k-points) on 16 vCPUs (AMD EPYC), summing to 72 s.", "r²SCAN relaxation (14 atoms, 6×6×6 k-mesh, spin-polarised, 5 steps): 18 s on 16 vCPUs (AMD EPYC).", "r²SCAN single point, 3 runs (28 atoms, 108 k-points, spin-polarised, light settings): 83 s to 3.3 min each on 16 vCPUs (AMD EPYC), summing to 6.0 min.", "r²SCAN single point with band energies (14 atoms, 432 k-points, bands at 45 k-points, spin-polarised): 20 s on 16 vCPUs (AMD EPYC).", "Together these used 2.3 vCPU-hours."]}}